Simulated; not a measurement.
{"formula": "Nb4FeGe", "space_group": "P4/mcc", "property": "Bader charges", "method": {"name": "r²SCAN, with Bader's analysis of the density", "program": "our DFT code", "known_error": "In our tests on over 100 crystals, our DFT code's and VASP's mean charges of an element differed by 0.01 e in the median, and by about 0.3 e at most, in perchlorates, where our DFT code's match a calculation with all the electrons."}, "notes": ["A Bader charge is not an oxidation state: in a salt it's usually smaller, and in an alloy it also counts how the atoms share the space.", "Our own script averages the atoms' charges, and gives any maximum of the density on a bond between two like atoms of a non-metal or metalloid to those atoms.", "Electrons between the atoms, as in an electride, count as an atom's unless the density has a maximum there.", "The remaining notes are on the crystal's structure and ground state.", "r²SCAN puts the magnetic metals Cr, Fe and Co too low in energy beside many of their compounds, so one that has been made can seem unstable, most of all where that element is among its competing phases.", "r²SCAN can give a metal moments that are too large, or that the real one lacks, and can choose the wrong order."], "structure": {"cell": {"a": 6.274, "c": 5.044}, "sites": [["Nb", "8m", 0.1486, 0.3326, 0], ["Fe", "2a", 0, 0, 0.25], ["Ge", "2c", 0.5, 0.5, 0.25]], "relaxed_in": "r²SCAN", "starting_structure": "a calculated one, made by putting other elements into a structure from the Materials Project or the Crystallography Open Database and relaxing it with the learned potential PET-OMat"}, "values": {"mean_charges_e": {"Nb": 0.59, "Fe": -1.18, "Ge": -1.18}, "mean_basin_volumes_Å3": {"Nb": 16.6, "Fe": 14.9, "Ge": 18.0}}, "ground_state": {"method": "r²SCAN", "program": "our DFT code", "energy_above_hull_meV_per_atom": 91, "magnetic_order": "antiferromagnetic"}, "run_times": {"this_property": ["Our DFT code, r²SCAN single point with Bader charges (24 atoms, 216 k-points, spin-polarised): 62 s on 16 vCPUs (AMD EPYC)."]}}